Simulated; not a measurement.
{"formula": "SrRuO3", "space_group": "C2/m", "property": "band gap under pressure", "method": {"name": "r²SCAN, from cells of slightly less and more volume with the shape and atoms relaxed, at 0 K", "program": "dft", "known_error": "In our tests of r²SCAN on nine mostly stiff crystals without moments, the gap's dE/d ln V was on average 1.0 eV from the measured one and its dE/dP 7 meV per GPa, though a soft crystal's error per GPa can be many times that."}, "caution": "Some of these results are doubtful; see the notes after them.", "structure": {"cell": {"a": 12.265, "b": 3.174, "c": 6.7, "beta": 100.74}, "sites": [["Sr", "4i", 0.0993, 0, 0.3726], ["Ru", "4i", 0.2993, 0, 0.143], ["O", "4i", 0.1404, 0, 0.0014], ["O", "4i", 0.2496, 0, 0.6985], ["O", "4i", 0.433, 0, 0.334]], "relaxed_in": "r²SCAN", "starting_structure": "a calculated one from the Alexandria database"}, "values": {"gap_slope_with_pressure_meV_per_GPa": 0.0, "gap_slope_with_log_volume_eV": 0.0, "least_direct_gap_slope_with_log_volume_eV": -0.45, "hydrostatic_bulk_modulus_GPa": 130}, "measured": ["Measured on SrRuO3 (orthorhombic perovskite, Pnma): bulk modulus 192 GPa (powder, 300 K, high-pressure XRD equation of state).", "Measured on SrRuO3 (Pnma): bulk modulus 171.7 GPa (polycrystal, 97% dense, ultrasonic pulse-echo)."], "ground_state": {"method": "r²SCAN", "program": "dft", "energy_above_hull_meV_per_atom": 131, "band_gap_eV": 0.81, "magnetic_order": "none"}, "notes_on_the_results": {"notes": ["With 2% less and more volume (steps of 0.02 in ln V), and the shape and atoms relaxed, the pressure changes by +2.75 and −2.47 GPa, which is a bulk modulus of 130 GPa. Each 1% of volume changes a by 0.40%, b by 0.26% and c by 0.36%, and the angles too.", "The r²SCAN gap changes by 0 meV when squeezed and by 0 meV when stretched, so dE/d ln V is 0.00 eV and dE/dP is 0.0 meV per GPa.", "The least direct gap changes by +9 meV when squeezed and by −9 meV when stretched, so its dE/d ln V is −0.45 eV and its dE/dP is 3.5 meV per GPa.", "A slope of under 1 eV in the volume is within the method's error, so even its sign is unsure.", "The remaining notes are on the crystal's structure and ground state.", "The crystal lies 131 meV per atom above another structure of this formula, one from the Materials Project in space group Pnma.", "At its size, the gap in r²SCAN is typically 20 to 40% too narrow, by our tests, and can be under half the real one."]}, "run_times": {"this_property": ["r²SCAN relaxation in a fixed cell, 7 runs (10 atoms, 360 k-points): from 9 s (2 steps) to 21 s (7 steps) on 16 vCPUs (AMD EPYC), summing to 1.7 min.", "r²SCAN single point with band energies, 3 runs (10 atoms, bands at 81 k-points): from 13 s (160 k-points) to 16 s (200 k-points) on 4 vCPUs (AMD EPYC), summing to 44 s.", "Together these used 31 vCPU-minutes."]}}